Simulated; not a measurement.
{"material": "amorphous In₃₈Zn₃₀Sn₂₃Hf₉ oxide", "family": "amorphous oxide semiconductors", "design": {"base": "In", "second": "Zn", "second_percent": 30, "third": "Sn", "third_percent": 23, "fourth": "Hf", "fourth_percent": 9}, "nominal_atomic_percent": {"Hf": 3.59, "In": 15.14, "O": 60.16, "Sn": 9.16, "Zn": 11.95}, "method": "One cell of this glass, which learned potentials quenched from the melt and DFT then relaxed. One cell's values scatter about the glass's. Springs kept the hot anions from pairing. So fast a quench leaves more disorder than a real glass has, and the composition may really crystallise or unmix. VASP then calculated the cells in r²SCAN+rVV10 at one k-point, without spin. A cell counts as relaxed if no force is over 0.15 eV/Å. A learned potential proposes how the ions follow a strain or a field, and directions in which it slides are pinned. That can leave one cell's modulus a fifth too high. The moduli are Voigt's averages, an upper bound. Neighbours are counted within 1.32 times the cation's usual distance to its three nearest anions, and their means are over the cations. The mean bond length averages each kind of bond's median. The formation energy is from the elements' crystals and molecules, whose runs had their own cutoff and k-meshes, with no correction. The electrons' responses are plain r²SCAN's. ε∞ is from our DFT code, by perturbation theory on a 3×3×3 mesh, with the cells as VASP had relaxed them. The ions' part of κ is VASP's, with Born charges from a finite field at one k-point. The spectrum is VASP's, of independent electrons on a 3×3×3 mesh, with the empty bands raised by HSE06's shift. Tauc's line is fitted where α is 30,000 to 200,000 per cm, and no gap is given where it ends well below the cells' lowest transitions. The index is at 633 nm, from our DFT code's ε∞, with that spectrum's dispersion.", "check_against_measurements": {"summary": "Against measurements on dense films and bulk glasses of oxides and oxynitrides, this method's mean error, and its root-mean-square error in a change, were: density 1% low and 5% (45 cases); Young's modulus 18% low and 21% (29 cases); index 1% high and 3% (34 cases); dielectric constant κ 3% low and 37% (76 cases); Tauc gap 13% low and 23% (31 cases, and 1 with no value). Over amorphous materials of all sorts, they were 1% high and 2% for 50 bond lengths, and 1% high and 13% for 53 coordination numbers. No formation energy or thermal conductivity was compared. Those cases had ε∞ from VASP's finite field at one k-point, so the index and κ with our DFT code's ε∞ haven't been compared with measurements.", "properties": {"density": {"bar": "met", "least_change_taken_as_resolved": "12%"}, "Young's modulus": {"bar": "missed, with an error in a change of 21% (23% among films), against a bar of 11% and 64% for predicting no change", "least_change_taken_as_resolved": "26%"}, "refractive index": {"bar": "missed, with an error in a change of 4.1% among films, against a bar of 3.5% and 19% for predicting no change", "least_change_taken_as_resolved": "7%"}, "dielectric constant κ": {"bar": "missed, with an error in a change of 37% (45% among films), against a bar of 15% and 90% for predicting no change", "least_change_taken_as_resolved": "57%"}, "mean bond length": {"bar": "missed, with an error in a change of 2.7% among films, against a bar of 2% and 22% for predicting no change", "least_change_taken_as_resolved": "4%"}, "mean coordination number": {"bar": "missed, with an error in a change of 13% (15% among films), against a bar of 10% and 69% for predicting no change", "least_change_taken_as_resolved": "17%"}}}, "atoms_in_the_cell": {"Hf": 4, "In": 14, "O": 59, "Sn": 9, "Zn": 12}, "density_g_per_cm3": 6.722, "youngs_modulus_gpa": 120.799, "mean_coordination": 5.333, "mean_bond_length_angstrom": 2.093, "formation_energy_ev_per_atom": -1.973, "static_dielectric_constant": 13.658, "refractive_index": 2.102, "bulk_modulus_gpa": 120.22, "shear_modulus_gpa": 45.327, "electronic_dielectric_constant": 4.217, "hse06_gap_between_levels_at_gamma_ev": 2.27, "failures": [], "structure_from_the_learned_potential": {"cubic_cell_side_angstrom": 10.818, "positions_angstrom": {"Hf": [[4.934, 8.032, 7.924], [4.174, 3.268, 9.909], [6.993, 5.079, 9.132], [10.798, 5.524, 8.652]], "In": [[1.555, 1.619, 4.28], [2.816, 9.267, 4.98], [0.209, 10.306, 6.966], [7.808, 9.948, 0.695], [4.841, 5.831, 4.943], [3.496, 0.312, 7.505], [9.368, 2.105, 9.339], [10.182, 1.29, 1.76], [10.341, 4.258, 3.123], [10.609, 7.568, 0.93], [2.851, 6.402, 10.676], [5.352, 5.884, 1.525], [5.189, 8.765, 2.875], [4.451, 1.229, 1.881]], "O": [[4.126, 7.662, 1.165], [8.951, 6.079, 9.138], [10.397, 8.688, 8.218], [2.049, 0.371, 5.88], [8.599, 4.828, 4.31], [4.274, 5.027, 3.092], [5.763, 3.863, 5.193], [7.672, 1.989, 5.222], [0.768, 8.761, 5.395], [3.454, 3.074, 0.944], [4.913, 10.11, 9.016], [5.335, 1.146, 6.95], [5.412, 4.97, 10.517], [8.616, 7.541, 6.777], [2.311, 3.705, 6.746], [2.87, 4.746, 9.423], [8.862, 8.253, 0.092], [6.56, 9.114, 7.155], [4.516, 6.321, 6.932], [6.431, 9.64, 4.286], [0.003, 3.642, 9.066], [2.031, 5.656, 1.579], [9.664, 5.989, 2.06], [10.307, 5.419, 6.614], [6.759, 6.637, 4.778], [6.699, 7.384, 2.054], [7.736, 1.646, 7.971], [9.606, 10.641, 5.38], [5.609, 2.03, 0.054], [3.236, 0.026, 0.62], [3.318, 2.273, 3.474], [0.779, 8.226, 2.701], [9.028, 7.985, 4.148], [7.912, 9.971, 9.335], [8.432, 1.181, 0.315], [0.833, 2.852, 2.309], [2.839, 1.76, 9.06], [5.489, 3.677, 8.382], [0.768, 6.685, 10.18], [1.12, 9.307, 0.2], [3.523, 10.113, 3.182], [1.81, 10.178, 8.435], [7.649, 4.407, 7.321], [10.758, 2.802, 4.912], [3.665, 7.503, 4.132], [6.393, 1.789, 2.725], [0.707, 0.116, 3.02], [8.915, 10.455, 2.55], [8.819, 2.795, 2.465], [1.453, 6.667, 7.656], [3.506, 7.899, 9.369], [6.57, 7.124, 8.979], [6.881, 4.471, 2.128], [8.058, 3.714, 10.212], [0.147, 1.316, 10.632], [10.552, 1.438, 7.626], [1.411, 5.035, 3.982], [5.81, 10.096, 1.265], [3.847, 9.194, 6.702]], "Sn": [[6.579, 0.007, 8.146], [7.258, 2.725, 0.94], [10.301, 9.47, 3.856], [8.475, 8.07, 8.79], [1.723, 0.278, 10.195], [2.615, 3.947, 2.519], [8.083, 6.53, 3.175], [6.448, 2.848, 6.818], [7.183, 3.385, 3.826]], "Zn": [[2.952, 5.352, 7.549], [0.858, 4.393, 5.742], [9.491, 1.754, 5.935], [2.043, 9.679, 1.941], [10.665, 7.395, 6.475], [7.41, 0.338, 3.825], [8.359, 5.708, 6.133], [1.331, 2.67, 8.013], [2.08, 6.769, 3.207], [7.425, 8.497, 5.483], [4.46, 9.306, 10.78], [1.465, 8.251, 8.946]]}}, "structure_relaxed_by_dft": {"cubic_cell_side_angstrom": 10.813, "positions_angstrom": {"Hf": [[4.935, 8.027, 7.917], [4.16, 3.251, 9.897], [6.979, 5.084, 9.13], [10.786, 5.523, 8.658]], "In": [[1.572, 1.627, 4.294], [2.802, 9.258, 4.976], [0.202, 10.3, 6.969], [7.799, 9.939, 0.706], [4.835, 5.823, 4.94], [3.494, 0.312, 7.494], [9.361, 2.105, 9.335], [10.183, 1.288, 1.766], [10.342, 4.258, 3.12], [10.614, 7.565, 0.928], [2.857, 6.395, 10.662], [5.353, 5.892, 1.521], [5.189, 8.762, 2.876], [4.456, 1.215, 1.889]], "O": [[4.116, 7.662, 1.182], [8.938, 6.074, 9.15], [10.387, 8.694, 8.226], [2.039, 0.363, 5.884], [8.602, 4.826, 4.307], [4.28, 5.02, 3.085], [5.763, 3.865, 5.192], [7.67, 1.99, 5.218], [0.757, 8.761, 5.401], [3.46, 3.058, 0.946], [4.902, 10.109, 9.015], [5.33, 1.146, 6.944], [5.396, 4.973, 10.509], [8.612, 7.533, 6.78], [2.325, 3.681, 6.723], [2.864, 4.733, 9.414], [8.861, 8.25, 0.102], [6.553, 9.116, 7.147], [4.526, 6.313, 6.931], [6.431, 9.638, 4.279], [0.003, 3.64, 9.074], [2.037, 5.652, 1.569], [9.67, 5.977, 2.042], [10.297, 5.405, 6.626], [6.748, 6.635, 4.748], [6.71, 7.397, 2.032], [7.729, 1.642, 7.973], [9.585, 10.626, 5.384], [5.61, 2.036, 0.045], [3.234, 0.032, 0.622], [3.331, 2.276, 3.481], [0.784, 8.223, 2.707], [9.03, 7.965, 4.135], [7.893, 9.961, 9.342], [8.425, 1.178, 0.315], [0.839, 2.854, 2.297], [2.838, 1.76, 9.054], [5.482, 3.678, 8.378], [0.778, 6.688, 10.167], [1.106, 9.314, 0.211], [3.525, 10.119, 3.19], [1.81, 10.171, 8.431], [7.641, 4.402, 7.324], [10.756, 2.802, 4.897], [3.668, 7.499, 4.136], [6.388, 1.801, 2.722], [0.711, 0.119, 3.041], [8.913, 10.451, 2.553], [8.818, 2.796, 2.465], [1.455, 6.659, 7.643], [3.516, 7.902, 9.37], [6.564, 7.13, 8.978], [6.886, 4.489, 2.124], [8.046, 3.711, 10.197], [0.147, 1.317, 10.631], [10.541, 1.435, 7.622], [1.416, 5.031, 3.977], [5.798, 10.103, 1.273], [3.836, 9.183, 6.697]], "Sn": [[6.57, 0.009, 8.148], [7.258, 2.725, 0.937], [10.289, 9.464, 3.853], [8.476, 8.071, 8.792], [1.72, 0.277, 10.191], [2.62, 3.943, 2.51], [8.08, 6.516, 3.154], [6.441, 2.843, 6.817], [7.178, 3.39, 3.822]], "Zn": [[2.952, 5.343, 7.535], [0.854, 4.392, 5.746], [9.491, 1.755, 5.92], [2.047, 9.679, 1.946], [10.66, 7.383, 6.459], [7.411, 0.35, 3.847], [8.347, 5.703, 6.128], [1.324, 2.67, 8.003], [2.088, 6.765, 3.201], [7.427, 8.49, 5.476], [4.446, 9.298, 10.778], [1.469, 8.249, 8.929]]}}, "run_times": ["r²SCAN response to a field in our DFT code, 4 runs (98 to 103 atoms): 32 to 36 s each on one H100."]}